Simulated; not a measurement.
{"formula": "Hf7TiO16", "space_group": "P1", "property": "point defect", "of": {"defect": "Al on Hf's site", "site": ["Hf", "1a", 0.0075, 0.5163, 0.0634]}, "method": {"name": "HSE06 supercell at one k-point, with the atoms held where r²SCAN left them after a search in PBEsol, and corrected for its size", "program": "VASP 6.6.1, with our DFT code for the band gap and the permittivities, and pydefect 0.10.1 for the correction", "known_error": "Only two deep acceptors' levels were checked, which were 0.06 and 0.13 eV deeper than measured."}, "notes": ["VASP then ran HSE06 on three of the defect's structures and on the perfect cell, with the atoms held. Those are the states that were stable in r²SCAN or might become so, and the hybrid hasn't tested any other charge. The valence-band top is the perfect cell's highest level, moved by r²SCAN's step from its k-point to the true top, and the gap of 4.7 eV is HSE06's by our DFT code. These values leave out spin–orbit coupling, which hardly changes the ground state's gap.", "This Al has no valence electron left to give once the defect's charge is −1, so at +1 the further holes are on the host's atoms, some of which may have formed a new bond. Only the nearest neighbours are listed, so longer bonds may be left out.", "In such a compound of Ti, HSE06's gap may be too wide as well as too narrow, and the levels' depths err with it.", "The remaining notes are on the crystal's structure and ground state.", "In a wide-gap oxide of Ti, V, Nb, Ta, Mo or W, the gap in r²SCAN is typically 0 to 15% below the measured edge of absorption, by our tests."], "caution": "Some of these results are doubtful; see the notes after them.", "structure": {"cell": {"a": 7.06, "b": 7.124, "c": 7.235, "alpha": 118.87, "beta": 119.17, "gamma": 90.49}, "sites": [["Hf", "1a", 0, 0, 0], ["Hf", "1a", 0.0075, 0.5163, 0.0634], ["Hf", "1a", 0.0269, 0.5351, 0.5632], ["Hf", "1a", 0.4781, 0.4805, 0.4979], ["Hf", "1a", 0.4913, 0.5043, 0.9958], ["Hf", "1a", 0.5164, 0.0303, 0.5565], ["Hf", "1a", 0.9709, 0.9864, 0.4948], ["Ti", "1a", 0.5167, 0.0335, 0.071], ["O", "1a", 0.0901, 0.3517, 0.2545], ["O", "1a", 0.1578, 0.5201, 0.8902], ["O", "1a", 0.1704, 0.915, 0.8098], ["O", "1a", 0.2937, 0.1664, 0.6597], ["O", "1a", 0.3516, 0.706, 0.3921], ["O", "1a", 0.3646, 0.1249, 0.3001], ["O", "1a", 0.3793, 0.6273, 0.7487], ["O", "1a", 0.4819, 0.3355, 0.1593], ["O", "1a", 0.5891, 0.8594, 0.2433], ["O", "1a", 0.6491, 0.0246, 0.9026], ["O", "1a", 0.6568, 0.4096, 0.7998], ["O", "1a", 0.8001, 0.6686, 0.6678], ["O", "1a", 0.8363, 0.2129, 0.3938], ["O", "1a", 0.8638, 0.6293, 0.3029], ["O", "1a", 0.8755, 0.1294, 0.7555], ["O", "1a", 0.9851, 0.8443, 0.1669]], "relaxed_in": "r²SCAN", "starting_structure": "an ordered model of a disordered alloy, made by putting other elements into a structure from the Materials Project or the Crystallography Open Database and relaxing it with the learned potential PET-OMat"}, "values": {"host_band_gap_eV": 4.75, "stable_charges": [1, -1], "transition_levels": [{"charges": "+1/-1", "above_valence_band_eV": 1.14, "below_conduction_band_eV": 3.6}]}, "ground_state": {"method": "r²SCAN", "program": "our DFT code", "energy_above_hull_meV_per_atom": 38, "magnetic_order": "none"}, "notes_on_the_results": {"notes": ["Charges from +1 to −1 were calculated, in a supercell of 96 atoms whose images lie 10.1 Å apart. There, at one mean-value k-point, away from Γ, VASP relaxed ten defect structures with PBEsol, and then, with r²SCAN, the best at each charge that the defect held. A relaxation stops, often at its first step in the second functional, once it is predicted to gain under 4 meV more in the first or 8 meV in the second, and that gain is counted. One that runs out of steps may have up to 50 meV left. The size correction (after Kumagai and Oba) uses a static permittivity of 22 to 30 by axis. Of three sites it is on the one that is lowest at a charge of −1, by 0.15 and 0.23 eV in PBEsol. Its other charges were started only there, and on another site its levels may differ. Of the seven sites that Hf has, only three were calculated.", "As the Fermi level rises through the gap, the defect's charge goes from +1 to −1. (+1/−1) lies 1.14 eV above the valence-band top and 3.60 eV below the conduction-band bottom. It takes more than one electron at once (negative U), and there the charge 0 lies 0.26 eV higher.", "Counting from the valence-band top, the study from r²SCAN's energies, in the same gap, has (+1/−1) at 0.99 eV.", "At a charge of −1, it has 6 O at 1.89 to 2.19 Å, where Hf had 7 O at 2.01 to 2.33 Å (of which 1 O is now 2.98 Å away). At a charge of +1, it has 6 O at 1.81 to 2.24 Å, where Hf had 7 O at 2.01 to 2.33 Å (of which 1 O is now 2.90 Å away), and lies 0.4 Å off the site, and one O atom has moved 0.9 Å off its site.", "At a charge of +1, HSE06 leaves a force of 1.1 eV/Å, net of any in the perfect cell, on an atom, so that state might gain up to some tenths of an eV by relaxing."]}, "run_times": {"this_property": ["Our DFT code, r²SCAN single point (24 atoms, 48 k-points): 14 s on 16 vCPUs (AMD EPYC).", "Our DFT code, HSE06 single point with band energies (24 atoms, 3×3×3 k-mesh, bands at 2 k-points): 3.2 min on 16 vCPUs (AMD EPYC).", "Our DFT code, r²SCAN single point with band energies (24 atoms, 4×4×4 k-mesh, bands at 4 k-points): 16 s on 16 vCPUs (AMD EPYC).", "Our DFT code, r²SCAN DFPT Γ-point phonons, permittivity and Born charges with their ground state (24 atoms, 48 k-points, further k-points of its own for the field's response): 3.3 min on 16 vCPUs (AMD EPYC).", "pydefect, finite-size charge corrections, 11 runs: 2 to 4 s each on 4 vCPUs, summing to 29 s.", "Its runs, timed or not, include those on the perfect crystal, and the semilocal search for the defect's structures."]}}